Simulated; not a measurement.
{"formula": "PdCuSi", "space_group": "P4/nmm", "property": "optical response and colour of a metal", "method": {"name": "r²SCAN", "program": "dft", "known_error": "In our tests on 21 metals, its reflectance near 633 nm missed the measured one by 4 percentage points in the median, but by 19 to 28 in copper, TiN and AuAl₂, and in an earlier test by 38 in VN."}, "notes": ["The spectrum is that of independent particles, without local fields or spin–orbit coupling. The free electrons' damping isn't calculated, but taken as 0.1 eV. The transitions between bands are smeared by 0.1 eV, and their lifetimes, which would smooth peaks and dips, are left out.", "A reflectance is a flat surface's at normal incidence, and the colour is that of its mirror reflection in daylight. They and ε are means over polarisations. The film is free-standing and has that mean ε, and the sunlight is AM1.5G. The sphere is far smaller than the wavelength, and a value for a range is a mean over photon energy.", "r²SCAN puts the filled d bands of Cu too high, so any transitions from them begin too low, in a true metal by some tenths of an eV.", "The lowest plasmon is taken as the first energy at which ε₁ rises through zero with an ε₂ under 2, or under 5 if that zero is sharp. The strongest peak of energy loss can lie far higher. Over 8 eV ε₁ often grazes zero, so the plasmon can be many eV wide, and another zero could have counted. Its energy hasn't been tested against measurement."], "values": {"unscreened_plasma_energy_of_free_electrons_eV": 6.06, "least_unscreened_plasma_energy_over_polarisations_eV": 5.87, "polarisation_of_plasmon_and_onset": "none, as they are those of the mean ε", "lowest_plasmon_eV": 17.5, "interband_onset_eV": null, "reflectance_percent": {"450 nm": 50, "550 nm": 51, "633 nm": 63, "650 nm": 64}, "permittivity_at_633_nm": {"ε1": -8.3, "ε2": 12}, "interband_ε2": {"0.5 eV": 80, "0.75 eV": 55, "1 eV": 40, "1.25 eV": 19, "1.5 eV": 14, "2 eV": 11, "3 eV": 9.0, "5 eV": 7.3}, "plasmonic_quality_−ε1/ε2_at_633_nm": 0.67, "colour_CIELAB": {"L*": 78, "a*": 7, "b*": 4, "C*": 8}, "sunlight_absorbed_by_an_opaque_piece_percent": 33, "daylight_through_a_10_nm_film_percent": 36, "width_of_hyperbolic_range_eV": 0.0, "absorption_of_a_small_sphere_in_water_um2_per_um3": {"400 to 700 nm": 23, "700 to 1350 nm": 4.5}, "mean_interband_ε2_from_800_to_2500_nm": 39}, "structure": {"origin_choice": 2, "cell": {"a": 3.558, "c": 6.322}, "sites": [["Pd", "2c", 0.25, 0.25, 0.3607], ["Cu", "2a", 0.75, 0.25, 0], ["Si", "2c", 0.25, 0.25, 0.7378]], "relaxed_in": "r²SCAN", "starting_structure": "a calculated one from the Alexandria database"}, "ground_state": {"method": "r²SCAN", "program": "dft", "energy_above_hull_meV_per_atom": 103, "magnetic_order": "none"}, "notes_on_the_results": {"notes": ["The free electrons' plasma energy is 6.06 eV (5.9 across c and 6.4 along c). The mean ε₁ first rises through zero at 3.47 eV, but with an ε₂ of 8.6 that is too damped to count as a plasmon. The lowest zero that is sharp, or has little loss, is the plasmon at 17.50 eV.", "Up to 8 eV, the mean ε₂ of the transitions between bands has a local peak of 8.5 at 5.7 eV. It is already over 1 at 0.3 eV, the lowest energy that is looked at, so no onset is given. A clear window, in which it stays under 1 just above the plasmon, is looked for only where the plasmon lies under 5 eV.", "At 633 nm, depending on the polarisation, it reflects 65% across c and 58% along c, a contrast of 7 points.", "The absorption of a small sphere of it in water has no strong, clear peak between 0.5 and 5 eV, but rises to 53 μm² per μm³ by 5 eV. The sphere's plasmon needs ε₁ near −3.5 and a small ε₂.", "From 2.89 eV to 3.99 eV, ε₁ is negative for one polarisation and positive for another, and that is the widest of several such stretches. But to count as hyperbolic it has to be larger in size than ε₂ in both, and no such range is 0.05 eV wide. Within that stretch it comes nearest at 3.21 eV, where ε is −2.7 + 9.1i across c and 2.5 + 8.4i along c."]}, "run_times": {"this_property": ["r²SCAN single point with independent-particle optics (6 atoms, 720 k-points, 180-point k-mesh for the optics, 78 bands, k·p interpolation between the k-points): 46 s on 4 vCPUs (Intel Xeon)."]}}